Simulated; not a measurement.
{"formula": "La2Ag3InGa4", "space_group": "P-4m2", "property": "surface energy and work function", "of": {"face": "(0 0 1)", "terminations": ["Ag, with 2 Ga at 1.39 Å beneath it as cut", "La, with Ga at 1.24 Å beneath it as cut"]}, "method": {"name": "r²SCAN on a slab", "program": "dft", "known_error": "In our r²SCAN tests, work functions were 0.2 eV too low on average and up to 0.7 (37 faces of 16 crystals), and five elements' mean surface energies within 21% of measurement; compounds' are untested."}, "notes": ["The surface stress is rough: in our test on one face of a metal, it went from 0.8 to 1.9 N/m with the mesh and the thickness.", "The cut breaks 20.4 La–Ag (3.38 Å), 20.4 La–Ga (3.46 Å) and 5.1 Ag–Ga (2.52 Å) bonds per nm², for the two new faces together.", "The slab's two sides differ, so its energy and stress are their means, and any pair of numbers is in the order of the terminations.", "The slab is bare and stoichiometric. A learned potential (PET-OMat) chose its cut and starting positions, from which r²SCAN relaxed it, with its middle held. A reconstruction may have been missed, and no other thickness was tried."], "values": {"mean_surface_energy_J_per_m2": 1.22, "work_function_eV": [4.25, 2.36], "mean_tensile_surface_stress_averaged_over_directions_N_per_m": 1.2, "outer_atoms_move_out_from_slab_middle_A": [{"Ag": 0.07}, {"La": -0.4}]}, "structure": {"cell": {"a": 4.429, "c": 11.021}, "sites": [["La", "2g", 0, 0.5, 0.2584], ["Ag", "1a", 0, 0, 0], ["Ag", "2g", 0, 0.5, 0.6258], ["In", "1b", 0.5, 0.5, 0], ["Ga", "1c", 0.5, 0.5, 0.5], ["Ga", "1d", 0, 0, 0.5], ["Ga", "2g", 0, 0.5, 0.8543]], "relaxed_in": "r²SCAN", "starting_structure": "a calculated one from the Alexandria database", "slab": {"atoms": 10, "thickness_A": 11.0, "surface_cell": {"a": 4.43, "b": 4.43, "gamma": 90.0}}}, "ground_state": {"method": "r²SCAN", "program": "dft", "energy_above_hull_meV_per_atom": 42, "magnetic_order": "none"}, "notes_on_the_results": {"notes": ["Another cut of this face gives 1.3 J/m², as the mean of its two sides."]}, "run_times": {"this_property": ["The learned potential PET-OMat, first guess at the structure, which DFT may not use (10 atoms): 10 s on 4 vCPUs (AMD EPYC).", "The learned potential PET-OMat, screening and relaxations of candidate slabs, 3 runs (at most 112 atoms): from 25 s (1 face) to 3.6 min (13 faces) on 16 vCPUs (Intel Xeon), summing to 4.5 min.", "r²SCAN relaxation in a fixed cell, 4 runs (cell with vacuum): from 25 s (10 atoms, 81 k-points, 4 steps) to 2.4 min (40 atoms, 18 k-points, 5 steps) on 16 vCPUs (Intel Xeon), summing to 4.7 min.", "r²SCAN single point, 7 runs: from 22 s (10 atoms, 1,014 k-points) to 2.6 min (40 atoms, 45 k-points, cell with vacuum) on 16 vCPUs (Intel Xeon), summing to 9.2 min.", "r²SCAN single point (10 atoms, 169 k-points, cell with vacuum): 69 s on 4 vCPUs (Intel Xeon).", "Together these used 5.0 vCPU-hours.", "These runs were for 4 cuts of its faces together."]}}